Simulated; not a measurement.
{"formula": "Zr3Fe2Si4", "space_group": "C2/m", "property": "magnetic ground state among collinear orders", "method": {"name": "r²SCAN", "program": "dft", "known_error": "On metals of V to Ni other than oxides and halides in our tests, it told rightly whether a magnet has a net moment or is an antiferromagnet in 82 of 96, made strong magnets' net moments 14% too large on average, and gave moments to 13 of 22 that have no magnetic order. Its competing phases and elements may have used any of our builds. Put on one zero, their energies agreed within 0.13 meV per atom in nine of ten, but about one magnetic run in fifty ended in another state."}, "notes": ["The moments are spins alone, and a site's is that within a sphere whose radius is about 0.4 of its atom's shortest bond.", "A label such as Zr2 counts that element's sites, in the structure's order.", "r²SCAN puts the magnetic metals Cr, Fe and Co too low in energy beside many of their compounds, so one that has been made can seem unstable, most of all where that element is among its competing phases.", "Plain r²SCAN's moments in the antiferromagnetic metals that we tested were about right where the measured ones are large, but 1 to 2 μB too high where those are about 2 μB or less. Plain r²SCAN also gives moments, small or large, to many metals that have no magnetic order."], "caution": "Some of these results are doubtful; see the notes after them.", "values": {"magnetic_order": "antiferromagnetic", "kind_of_order_is_decided_in_this_method": true, "net_moment_μB_per_formula_unit": 0.0, "site_moments_μB": {"Zr2": [0.04, -0.04], "Fe": [1.58, -1.58]}, "list_of_orders": [{"order": "the ground state's order (spins opposed in half of the Fe–Fe pairs at 3.01 Å, all at 4.75 Å, all at 5.37 Å and none at 5.96 Å)", "energy_meV_per_magnetic_atom": -31}, {"order": "spins opposed in half of the Fe–Fe pairs at 3.01 Å, all at 4.75 Å, all at 5.37 Å and all at 5.96 Å", "energy_meV_per_magnetic_atom": -28}, {"order": "spins opposed in half of the Fe–Fe pairs at 3.01 Å, all at 4.75 Å, none at 5.37 Å and none at 5.96 Å", "energy_meV_per_magnetic_atom": -24}, {"order": "spins opposed in none of the Fe–Fe pairs at 3.01 Å, all at 4.75 Å, none at 5.37 Å and all at 5.96 Å", "energy_meV_per_magnetic_atom": -18.5}, {"order": "spins opposed in all of the Fe–Fe pairs at 3.01 Å, all at 4.75 Å, none at 5.37 Å and all at 5.96 Å", "energy_meV_per_magnetic_atom": -2.5}, {"order": "parallel spins", "energy_meV_per_magnetic_atom": 0}]}, "structure": {"cell": {"a": 9.853, "b": 3.949, "c": 7.617, "beta": 108.64}, "sites": [["Zr", "2a", 0, 0, 0], ["Zr", "4i", 0.3712, 0, 0.3068], ["Fe", "4i", 0.3167, 0, 0.6438], ["Si", "4i", 0.0913, 0, 0.4076], ["Si", "4i", 0.2838, 0, 0.9265]], "relaxed_in": "r²SCAN", "starting_structure": "a calculated one from the Alexandria database"}, "ground_state": {"method": "r²SCAN", "program": "dft", "energy_above_hull_meV_per_atom": 44}, "notes_on_the_results": {"notes": ["By their coarse meshes of k-points, the list's energies can be several meV off.", "Spins are opposed in half of the Fe–Fe pairs at 2.93 Å and in all at 3.95 Å. The spins form (110) layers 1.3 to 2.3 Å apart, two up and two down.", "This is the lowest state found from 19 collinear starts. The list's distances and energies, per Fe, are from rougher runs with fewer k-points, on the structure relaxed from parallel spins. With the two compared states relaxed and with the full k-points, this state lies 47 meV per Fe below parallel spins. The list leaves out further states, from −13.0 up.", "In its magnetic order, a distortion strains the crystal by up to 0.2% and shifts atoms by up to 0.02 Å, which is averaged out in the structure that is given."]}}